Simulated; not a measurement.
{"formula": "Ca2O(OH)2", "space_group": "P-3m1", "property": "spin–orbit splittings at the band edges", "method": {"name": "r²SCAN with spin–orbit coupling", "program": "dft", "known_error": "In our tests on 11 semiconductors with no atom heavier than tellurium, r²SCAN's split-off energies were typically 5% under the measured ones (in Carrier and Wei, arXiv:cond-mat/0403409), while its gaps are usually too narrow, and its spin splittings have had only one test against measurement (Sakano et al., arXiv:1205.3005)."}, "notes": ["The bands, and so the gap, were made self-consistent with spin–orbit coupling, with no atom moved.", "The crystal has an inversion, which with time reversal keeps every level twofold, so no band's spins are split.", "The remaining notes are on the crystal's structure and ground state.", "The gap in r²SCAN+rVV10 is typically 20 to 30% too narrow, by our tests."], "structure": {"cell": {"a": 3.467, "c": 7.879}, "sites": [["Ca", "2d", "1/3", "2/3", 0.1741], ["O", "1a", 0, 0, 0], ["O", "2d", "1/3", "2/3", 0.6762], ["H", "2d", "1/3", "2/3", 0.5542]], "relaxed_in": "r²SCAN+rVV10", "starting_structure": "a calculated one, made by putting other elements into a structure from the Materials Project or the Crystallography Open Database and relaxing it with the learned potential PET-OMat"}, "values": {"r²SCAN_gap_without_the_coupling_eV": 4.64, "r²SCAN_gap_with_the_coupling_eV": 4.63, "valence_top_at": "Γ", "conduction_bottom_at": "Γ", "valence_spin_splitting_meV": 0, "valence_spin_splitting_coefficient_α_eV_Å": 0, "conduction_spin_splitting_meV": 0, "conduction_spin_splitting_coefficient_α_eV_Å": 0}, "ground_state": {"method": "r²SCAN+rVV10", "program": "dft", "energy_above_hull_meV_per_atom": 29, "magnetic_order": "none"}, "notes_on_the_results": {"notes": ["Without the coupling, neither edge is a threefold level that lies clear of the other bands, so no split-off energy is given."]}, "run_times": {"this_property": ["r²SCAN single point, 2 runs (7 atoms): 5 s (144 k-points) and 6 s (540 k-points) on 4 vCPUs (Intel Xeon).", "r²SCAN single point with band energies, 2 runs (7 atoms, 144 k-points): 5 s (bands at 4 k-points) and 6 s (bands at 100 k-points) on 4 vCPUs (Intel Xeon).", "r²SCAN+SOC single point with band energies (7 atoms, 144 k-points, with a search for the band edges over many further k-points): 4 s on 16 vCPUs (AMD EPYC).", "Together these used 2.5 vCPU-minutes."]}}